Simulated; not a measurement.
{"material": "amorphous ZrO₂ on monolayer WS₂", "family": "amorphous insulators on monolayer channels", "design": {"channel": "WS2", "host": "Zr", "guest": null, "share": 0.2, "nitrogen": 0}, "what": "one periodic stack of amorphous ZrO₂ and monolayer WS₂, with two interfaces", "formula": "W12Zr37H8O78S24", "method": "A stack is periodic, with one perfect trigonal prismatic sheet of 12 formula units between the two faces of a film of the insulator. The film was melted and quenched alone by the learned potential PET-MAD, with every mass set to 25 u, and four hydrogens on each face, which extra anions balance (two H₂O in an oxide). Restraints kept it within 21 Å, the anions apart, and each hydrogen on an anion near its face. That potential, with D3's dispersion, laid the sheet on the film and set the stack's height. Then r²SCAN+rVV10 relaxed its atoms for up to about eight steps at Γ, and r²SCAN at one other k-point lined up the sheet and the film's middle by the potentials at their atoms. The insulator's edges are medians over 6 cells of the glass alone, which PET-MAD quenched and r²SCAN relaxed. They are from PBE0 with 1/ε∞ of exact exchange, in one snapshot of PET-MAD's zero-point and 300 K vibrations. The sheet is cut from the 2H crystal, as r²SCAN+rVV10 relaxes that. Its edges are the free sheet's in HSE06, each moved as spin–orbit coupling moves r²SCAN's. The code is our DFT code, but for the crystal, the spin–orbit shifts and the glass's ε∞, which are VASP's.", "check_against_measurements": {"summary": "This method failed its check, against 20 barriers for holes by photoemission on MoS₂ and WS₂ of one or more layers. A change of insulator was 1.31 eV off (root mean square), where 0.5 was allowed and predicting no change gives 1.28. The values were 1.0 eV off, and the worst, one each of TiO₂ and ZnO, 2.5 eV. Three changes of channel on silica were 0.95 eV off, against 0.57. Six conduction edges by internal photoemission were from 0.4 eV too low to 1.4 eV too high. These figures are from before hydrogen was tethered to the anions in the melt. The channel's gap, which the barrier for electrons subtracts, is unchecked, as are the density, the permittivity and the bonds.", "properties": {}}, "caveats": ["The barriers rest on the dipoles of the film's faces, which the potential and the assumed amount of hydrogen set, and the standard errors leave that out. The potential feels no long-range field, and nothing keeps a film unpolarised. So a stack's barriers are for the film's middle, between faces whose own can differ by 2 eV. An insulator that is grown on a sheet may meet it quite differently, and its screening of the sheet's gap isn't included.", "A stack has a gap if r²SCAN gives it over 0.3 eV at its one k-point. The others are averaged in, and the mean is unsound if they are the majority.", "By our own rule, a cell is partly crystallised if its cations' strongest Bragg peak is over half a perfect crystal's. Glassy ones have 0.15 to 0.4 of it, and some lie between.", "The hybrid's gaps of these glasses can miss those of real films by about 2 eV either way. Silica's is 9.9 eV against a measured 8.9 (Afanas'ev and Stesmans, 2000).", "The quick quench leaves defects in some films, such as molecules of water, or silicon with under four anions."], "against_photoemission": "In this design's mean, the barrier for holes is 0.22 eV below one group's measured value.", "this_stack": {"electron_barrier_ev": 1.649, "hole_barrier_ev": 1.709, "r2scan_gap_at_one_k_point_ev": 2.465}, "mean_of_all_stacks": {"electron_barrier_ev": 1.363, "hole_barrier_ev": 1.994, "percent_with_a_gap": 100.0}, "partly_crystallised": false, "strongest_bragg_peak_of_the_cations": 0.257, "closest_pair_across_without_hydrogen": {"atoms": "S–O", "angstrom": 2.82}, "hydrogens_on_no_anion": 0, "oxygens_with_two_or_more_hydrogens": 1, "quench_ps": 13.8, "structure_from_learned_potential": {"lattice_angstrom": [[10.97, 0.0, 0.0], [-5.485, 9.5, 0.0], [0.0, 0.0, 26.341]], "sites_fractional": [["W", 0.1664, 0.6718, 0.0473], ["S", 0.833, 0.3385, 0.9884], ["S", 0.8343, 0.3398, 0.1072], ["W", 0.333, 0.0051, 0.0477], ["S", 1.0, 0.672, 0.988], ["S", 0.0003, 0.6724, 0.1067], ["W", 0.1658, 0.1713, 0.0471], ["S", 0.8339, 0.8392, 0.9885], ["S", 0.8332, 0.839, 0.1066], ["W", 0.3331, 0.5058, 0.047], ["S", 0.9996, 0.1722, 0.988], ["S", 0.0002, 0.1724, 0.1067], ["W", 0.5003, 0.839, 0.0473], ["S", 0.1666, 0.5053, 0.9879], ["S", 0.1676, 0.506, 0.1066], ["W", 0.501, 0.339, 0.0474], ["S", 0.1674, 0.0054, 0.988], ["S", 0.1664, 0.0057, 0.1066], ["W", 0.6668, 0.6719, 0.0474], ["S", 0.3341, 0.3387, 0.9881], ["S", 0.3332, 0.339, 0.1054], ["W", 0.8339, 0.0061, 0.0475], ["S", 0.5004, 0.6724, 0.9882], ["S", 0.5, 0.6721, 0.1064], ["W", 0.6676, 0.173, 0.0482], ["S", 0.334, 0.8392, 0.9882], ["S", 0.3337, 0.8386, 0.1066], ["W", 0.8336, 0.5054, 0.0475], ["S", 0.501, 0.1716, 0.9892], ["S", 0.4993, 0.1724, 0.1071], ["W", 0.0004, 0.8386, 0.0474], ["S", 0.6668, 0.5054, 0.9881], ["S", 0.6664, 0.5059, 0.1067], ["W", 0.0001, 0.339, 0.0475], ["S", 0.6674, 0.0074, 0.9887], ["S", 0.6667, 0.0048, 0.1068], ["O", 0.4837, 0.1434, 0.6603], ["O", 0.2781, 0.7189, 0.4864], ["O", 0.0028, 0.2739, 0.7608], ["O", 0.023, 0.6154, 0.4618], ["O", 0.468, 0.6786, 0.3999], ["Zr", 0.4441, 0.8572, 0.5384], ["Zr", 0.1216, 0.1971, 0.8069], ["O", 0.0925, 0.0636, 0.7479], ["Zr", 0.7655, 0.0398, 0.8543], ["Zr", 0.8158, 0.1558, 0.7282], ["O", 0.1828, 0.6291, 0.7911], ["O", 0.3506, 0.963, 0.39], ["Zr", 0.8787, 0.6828, 0.484], ["O", 0.8649, 0.7343, 0.555], ["Zr", 0.6107, 0.3926, 0.4477], ["O", 0.3858, 0.0141, 0.777], ["O", 0.5735, 0.5375, 0.319], ["Zr", 0.5525, 0.3389, 0.6364], ["O", 0.6251, 0.9602, 0.6915], ["O", 0.0077, 0.4312, 0.3602], ["O", 0.9934, 0.4264, 0.5691], ["O", 0.1747, 0.4352, 0.4363], ["O", 0.6806, 0.6169, 0.4424], ["O", 0.0128, 0.7495, 0.7865], ["Zr", 0.4454, 0.484, 0.5465], ["O", 0.7375, 0.364, 0.6012], ["Zr", 0.0522, 0.0084, 0.6707], ["O", 0.1992, 0.0841, 0.4309], ["O", 0.9914, 0.6632, 0.6277], ["Zr", 0.2969, 0.0715, 0.5451], ["O", 0.8579, 0.9025, 0.6124], ["Zr", 0.9208, 0.2597, 0.4046], ["O", 0.4236, 0.2684, 0.5717], ["Zr", 0.1174, 0.3313, 0.6043], ["O", 0.7501, 0.979, 0.7816], ["O", 0.7601, 0.4761, 0.5048], ["O", 0.1928, 0.7047, 0.3811], ["O", 0.2841, 0.5171, 0.3091], ["Zr", 0.5392, 0.0726, 0.4286], ["O", 0.9545, 0.4942, 0.7248], ["O", 0.425, 0.3768, 0.4765], ["O", 0.451, 0.3115, 0.7914], ["Zr", 0.7408, 0.6487, 0.3594], ["O", 0.3347, 0.8014, 0.679], ["O", 0.0973, 0.8715, 0.5054], ["Zr", 0.7227, 0.8258, 0.7245], ["O", 0.6175, 0.2257, 0.4818], ["O", 0.6719, 0.0937, 0.5604], ["O", 0.2737, 0.3025, 0.3676], ["O", 0.19, 0.0691, 0.8359], ["O", 0.8794, 0.7884, 0.6995], ["Zr", 0.1739, 0.9442, 0.7765], ["O", 0.5726, 0.9249, 0.4696], ["O", 0.6625, 0.64, 0.7645], ["O", 0.6725, 0.1507, 0.8544], ["O", 0.8978, 0.6611, 0.3192], ["O", 0.2784, 0.6955, 0.5866], ["O", 0.7722, 0.4878, 0.3946], ["O", 0.4344, 0.1704, 0.875], ["Zr", 0.4581, 0.4689, 0.753], ["O", 0.7498, 0.5079, 0.6776], ["Zr", 0.2076, 0.2679, 0.4618], ["O", 0.9765, 0.145, 0.3503], ["O", 0.6095, 0.5319, 0.5922], ["O", 0.3689, 0.2122, 0.291], ["O", 0.9209, 0.3391, 0.476], ["Zr", 0.4655, 0.0055, 0.7087], ["Zr", 0.9146, 0.456, 0.6483], ["O", 0.3406, 0.4876, 0.6093], ["Zr", 0.4114, 0.6772, 0.6456], ["O", 0.1044, 0.9916, 0.3403], ["O", 0.3752, 0.9921, 0.4894], ["Zr", 0.9803, 0.976, 0.3981], ["O", 0.8508, 0.879, 0.4787], ["O", 0.9731, 0.1513, 0.858], ["Zr", 0.3011, 0.1077, 0.3629], ["O", 0.2121, 0.3969, 0.528], ["Zr", 0.7762, 0.2951, 0.5354], ["O", 0.9832, 0.7825, 0.4119], ["Zr", 0.7872, 0.6825, 0.627], ["Zr", 0.8403, 0.5893, 0.7525], ["Zr", 0.2703, 0.5748, 0.3779], ["O", 0.4561, 0.3865, 0.6888], ["Zr", 0.1139, 0.5125, 0.5026], ["Zr", 0.6243, 0.7768, 0.4494], ["Zr", 0.1976, 0.8137, 0.6288], ["O", 0.2592, 0.3997, 0.7889], ["O", 0.6699, 0.8593, 0.8901], ["O", 0.7203, 0.1413, 0.3923], ["Zr", 0.3869, 0.4181, 0.2926], ["O", 0.146, 0.2056, 0.6489], ["O", 0.3651, 0.5842, 0.7173], ["O", 0.6481, 0.1781, 0.7454], ["O", 0.8428, 0.229, 0.6552], ["O", 0.7408, 0.4356, 0.8006], ["O", 0.7691, 0.8405, 0.38], ["O", 0.1893, 0.9286, 0.6944], ["O", 0.3612, 0.9548, 0.5841], ["O", 0.5582, 0.8424, 0.5969], ["O", 0.1289, 0.9638, 0.6001], ["O", 0.9998, 0.1473, 0.4414], ["O", 0.9414, 0.1353, 0.5726], ["O", 0.1134, 0.4618, 0.6609], ["Zr", 0.7527, 0.0266, 0.6169], ["Zr", 0.9692, 0.963, 0.5443], ["Zr", 0.979, 0.5954, 0.3717], ["O", 0.3928, 0.4212, 0.2199], ["O", 0.6187, 0.7097, 0.6647], ["Zr", 0.1545, 0.4846, 0.7422], ["O", 0.5017, 0.2346, 0.3972], ["O", 0.8738, 0.0237, 0.6918], ["O", 0.1604, 0.1403, 0.5247], ["O", 0.5114, 0.6726, 0.5134], ["Zr", 0.581, 0.2381, 0.8086], ["Zr", 0.2005, 0.8331, 0.4483], ["H", 0.3738, 0.4088, 0.184], ["H", 0.1746, 0.2586, 0.3566], ["H", 0.368, 0.1758, 0.2578], ["H", 0.9511, 0.1282, 0.3152], ["H", 0.4399, 0.109, 0.8999], ["H", 0.1145, 0.6597, 0.7966], ["H", 0.6816, 0.7896, 0.9078], ["H", 0.3329, 0.1298, 0.8631]]}, "structure_after_r2scan": {"lattice_angstrom": [[10.97, 0.0, 0.0], [-5.485, 9.5, 0.0], [0.0, 0.0, 26.341]], "sites_fractional": [["W", 0.2442, 0.6962, 0.0335], ["S", 0.9109, 0.3625, 0.9739], ["S", 0.9111, 0.363, 0.0935], ["W", 0.4112, 0.0294, 0.0338], ["S", 0.0772, 0.696, 0.974], ["S", 0.0775, 0.6955, 0.0932], ["W", 0.244, 0.1956, 0.0344], ["S", 0.9099, 0.8618, 0.9741], ["S", 0.9106, 0.8627, 0.0936], ["W", 0.4102, 0.529, 0.0347], ["S", 0.0793, 0.1965, 0.9744], ["S", 0.0771, 0.196, 0.0936], ["W", 0.5772, 0.8619, 0.0334], ["S", 0.2446, 0.529, 0.9743], ["S", 0.243, 0.5298, 0.0936], ["W", 0.5777, 0.3627, 0.0343], ["S", 0.2425, 0.0285, 0.975], ["S", 0.2441, 0.0283, 0.0936], ["W", 0.7438, 0.6956, 0.0342], ["S", 0.4106, 0.3628, 0.9749], ["S", 0.4106, 0.3622, 0.0938], ["W", 0.9119, 0.0295, 0.0337], ["S", 0.5759, 0.6931, 0.9752], ["S", 0.5774, 0.6966, 0.0939], ["W", 0.7449, 0.1969, 0.0339], ["S", 0.4115, 0.8633, 0.9736], ["S", 0.411, 0.8624, 0.093], ["W", 0.9109, 0.5291, 0.0337], ["S", 0.5792, 0.1972, 0.9748], ["S", 0.5776, 0.1956, 0.0937], ["W", 0.0766, 0.8619, 0.034], ["S", 0.7435, 0.529, 0.9744], ["S", 0.7448, 0.5294, 0.0936], ["W", 0.0774, 0.3625, 0.0338], ["S", 0.7454, 0.0305, 0.9743], ["S", 0.7443, 0.029, 0.0929], ["O", 0.46, 0.1384, 0.6646], ["O", 0.254, 0.7106, 0.4913], ["O", 0.9819, 0.2697, 0.7648], ["O", 0.9991, 0.6079, 0.4663], ["O", 0.4437, 0.6683, 0.4044], ["Zr", 0.4196, 0.8496, 0.5431], ["Zr", 0.0988, 0.1918, 0.8117], ["O", 0.0713, 0.0585, 0.7524], ["Zr", 0.7391, 0.0303, 0.8596], ["Zr", 0.7948, 0.153, 0.7324], ["O", 0.1616, 0.6273, 0.7954], ["O", 0.3281, 0.9558, 0.3946], ["Zr", 0.8565, 0.677, 0.4887], ["O", 0.8431, 0.7267, 0.5601], ["Zr", 0.5871, 0.3853, 0.4527], ["O", 0.364, 0.0104, 0.7812], ["O", 0.5479, 0.5308, 0.3214], ["Zr", 0.5305, 0.335, 0.6417], ["O", 0.6057, 0.9586, 0.6955], ["O", 0.9843, 0.4248, 0.3651], ["O", 0.9712, 0.4223, 0.5735], ["O", 0.1512, 0.4265, 0.4405], ["O", 0.6573, 0.6087, 0.4462], ["O", 0.9897, 0.7432, 0.7914], ["Zr", 0.4215, 0.4757, 0.5515], ["O", 0.7146, 0.3578, 0.6062], ["Zr", 0.0297, 0.0023, 0.6754], ["O", 0.1777, 0.0788, 0.4349], ["O", 0.9696, 0.6584, 0.6333], ["Zr", 0.2754, 0.0655, 0.5498], ["O", 0.8356, 0.8968, 0.617], ["Zr", 0.8981, 0.2523, 0.4092], ["O", 0.4011, 0.2629, 0.5767], ["Zr", 0.0925, 0.3243, 0.6091], ["O", 0.7304, 0.9802, 0.7856], ["O", 0.7364, 0.4698, 0.5096], ["O", 0.1695, 0.6961, 0.3859], ["O", 0.2608, 0.51, 0.3121], ["Zr", 0.5162, 0.0655, 0.4339], ["O", 0.9311, 0.4877, 0.7295], ["O", 0.4008, 0.3686, 0.4811], ["O", 0.4279, 0.3073, 0.7978], ["Zr", 0.713, 0.6381, 0.3634], ["O", 0.3149, 0.7972, 0.6835], ["O", 0.074, 0.8645, 0.5099], ["Zr", 0.7009, 0.8236, 0.7298], ["O", 0.5933, 0.2184, 0.4871], ["O", 0.6515, 0.0891, 0.565], ["O", 0.2506, 0.2963, 0.3697], ["O", 0.166, 0.0626, 0.8402], ["O", 0.857, 0.7837, 0.7044], ["Zr", 0.1519, 0.9383, 0.7812], ["O", 0.5478, 0.9158, 0.4744], ["O", 0.6413, 0.6381, 0.7704], ["O", 0.6429, 0.1386, 0.8581], ["O", 0.8719, 0.6542, 0.3239], ["O", 0.2544, 0.6892, 0.5918], ["O", 0.748, 0.4795, 0.3988], ["O", 0.4107, 0.1552, 0.8789], ["Zr", 0.437, 0.4663, 0.7592], ["O", 0.7274, 0.503, 0.6822], ["Zr", 0.1838, 0.2598, 0.4668], ["O", 0.9528, 0.1381, 0.3542], ["O", 0.5859, 0.5268, 0.5975], ["O", 0.3503, 0.2066, 0.2953], ["O", 0.8972, 0.3317, 0.4804], ["Zr", 0.4445, 0.0017, 0.713], ["Zr", 0.8926, 0.4512, 0.6527], ["O", 0.3174, 0.4818, 0.6141], ["Zr", 0.3894, 0.6711, 0.6505], ["O", 0.0832, 0.9855, 0.3445], ["O", 0.3513, 0.9845, 0.4939], ["Zr", 0.9577, 0.9683, 0.4016], ["O", 0.8268, 0.8701, 0.4837], ["O", 0.9468, 0.1421, 0.8617], ["Zr", 0.2797, 0.1011, 0.3669], ["O", 0.1873, 0.3881, 0.5328], ["Zr", 0.754, 0.2902, 0.54], ["O", 0.9622, 0.7763, 0.4166], ["Zr", 0.7643, 0.6773, 0.6321], ["Zr", 0.8186, 0.5854, 0.7571], ["Zr", 0.2461, 0.565, 0.3812], ["O", 0.4371, 0.3834, 0.695], ["Zr", 0.0911, 0.5049, 0.5067], ["Zr", 0.6006, 0.7688, 0.4539], ["Zr", 0.1758, 0.8081, 0.6337], ["O", 0.2364, 0.3952, 0.7934], ["O", 0.6385, 0.8298, 0.8803], ["O", 0.6974, 0.133, 0.3977], ["Zr", 0.3622, 0.4101, 0.2942], ["O", 0.123, 0.1995, 0.6533], ["O", 0.3438, 0.5798, 0.7224], ["O", 0.6266, 0.1762, 0.7489], ["O", 0.824, 0.2243, 0.6589], ["O", 0.7189, 0.432, 0.8054], ["O", 0.7471, 0.8327, 0.3846], ["O", 0.1669, 0.9226, 0.6992], ["O", 0.3394, 0.9491, 0.5889], ["O", 0.5347, 0.8365, 0.6015], ["O", 0.1068, 0.9577, 0.6046], ["O", 0.9767, 0.1387, 0.4457], ["O", 0.9192, 0.1294, 0.5763], ["O", 0.0917, 0.4572, 0.6657], ["Zr", 0.7303, 0.0203, 0.6211], ["Zr", 0.9467, 0.9557, 0.5487], ["Zr", 0.9547, 0.589, 0.3762], ["O", 0.3698, 0.4132, 0.2212], ["O", 0.597, 0.7063, 0.67], ["Zr", 0.1322, 0.4806, 0.7469], ["O", 0.4795, 0.2274, 0.4021], ["O", 0.8526, 0.0188, 0.6965], ["O", 0.1377, 0.1325, 0.5293], ["O", 0.489, 0.6639, 0.518], ["Zr", 0.5595, 0.2338, 0.8126], ["Zr", 0.1769, 0.825, 0.4527], ["H", 0.3667, 0.4016, 0.1852], ["H", 0.1509, 0.2516, 0.3593], ["H", 0.3752, 0.1782, 0.2643], ["H", 0.9246, 0.1212, 0.3192], ["H", 0.4163, 0.0772, 0.8931], ["H", 0.0911, 0.6547, 0.8016], ["H", 0.646, 0.7478, 0.8728], ["H", 0.3102, 0.1192, 0.8664]]}, "definitions": "The barrier for holes is the channel's valence edge less the insulator's, and that for electrons is the insulator's conduction edge less the channel's. By our own rule, the glass's valence edge passes over one filled level for every 20 anions, which in oxides usually puts it 0.2 to 0.7 eV under the highest, and with nitrogen can put it further. Its conduction edge passes over up to as many empty levels that are spread over fewer than ten atoms.", "run_times": ["r²SCAN and HSE06 on the channel in our DFT code, 2 runs (3 to 12 atoms): 22 to 28 s each on 16 vCPUs (AMD EPYC, Intel Xeon).", "melt, quench and vibrations of the glass with PET-MAD, 6 runs (99 atoms): 888 to 1,535 s each on 4 vCPUs (AMD EPYC, Intel Xeon).", "r²SCAN relaxation of the glass in our DFT code, 6 runs (99 atoms): 70 to 394 s each on 16 vCPUs (AMD EPYC, Intel Xeon).", "levels of the glass in our DFT code, once with HSE06 and twice with dielectric-dependent PBE0, 6 runs (99 atoms): 195 to 486 s each on 16 vCPUs (AMD EPYC, Intel Xeon).", "melt and quench of the film with PET-MAD, 16 runs (123 atoms): 1,994 to 2,267 s each on 4 vCPUs (AMD EPYC).", "relaxation of the sheet on the film with PET-MAD and D3, 16 runs (159 atoms): 308 to 803 s each on 4 vCPUs (AMD EPYC, Intel Xeon).", "r²SCAN+rVV10 relaxation of the stack in our DFT code, 16 runs (159 atoms): 62 to 184 s each on 16 vCPUs (AMD EPYC, Intel Xeon)."]}